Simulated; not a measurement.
{"formula": "BaLaAuSeS2", "space_group": "Cmcm", "property": "point defect", "of": {"defect": "F on S's site"}, "method": {"name": "HSE06 supercell at one k-point, with the atoms held where r²SCAN+rVV10 left them after a search in PBEsol, and corrected for its size", "program": "VASP 6.6.1, with our DFT code for the band gap and the permittivities, and pydefect 0.10.1 for the correction"}, "notes": ["Charges from +1 to −1 were calculated, in a supercell of 60 atoms whose images lie 10.9 Å apart. There, at one mean-value k-point, away from Γ, VASP relaxed twelve defect structures with PBEsol, and then, with r²SCAN+rVV10, the best at each charge that the defect held. A relaxation stops, often at its first step in the second functional, once it is predicted to gain under 4 meV more in the first or 8 meV in the second, and that gain is counted. One that runs out of steps may have up to 50 meV left. The size correction (after Kumagai and Oba) uses a static permittivity of 12.2 to 19.1 by axis.", "Only the nearest neighbours are listed, so longer bonds may be left out.", "The remaining notes are on the crystal's structure and ground state.", "The gap in r²SCAN+rVV10 is typically 20 to 30% too narrow, by our tests."], "caution": "Some of these results are doubtful; see the notes after them.", "structure": {"cell": {"a": 4.231, "b": 13.939, "c": 10.941}, "sites": [["Ba", "4c", 0, 0.2414, 0.25], ["La", "4a", 0, 0, 0], ["Au", "4c", 0, 0.5334, 0.25], ["Se", "4c", 0, 0.9139, 0.25], ["S", "8f", 0, 0.3636, 0.5637]], "relaxed_in": "r²SCAN+rVV10", "starting_structure": "a calculated one from the Open Quantum Materials Database"}, "values": {"host_band_gap_eV": 2.43, "stable_charges": null, "transition_levels": [{"charges": "+1/-1", "above_valence_band_eV": null, "below_conduction_band_eV": null}]}, "ground_state": {"method": "r²SCAN+rVV10", "program": "our DFT code", "energy_above_hull_meV_per_atom": 44, "magnetic_order": "none"}, "notes_on_the_results": {"notes": ["VASP then ran HSE06 on four of the defect's structures and on the perfect cell, with the atoms held. Those are the states that were stable in r²SCAN or might become so, and the hybrid hasn't tested any other charge. The valence-band top is the perfect cell's highest level, moved by r²SCAN's step from its k-point to the true top, and the gap of 2.4 eV is HSE06's by our DFT code. These values leave out spin–orbit coupling, which narrows the ground state's gap by 0.02 eV.", "As the Fermi level rises through the gap, the defect's charge seems to go from +1 to −1. (+1/−1) isn't settled: at a charge of 0, the study in r²SCAN, with self-interaction taken out, traps its electron, and the hybrid binds it less than that study does, and by under 0.6 eV if at all, on a structure from that study. Whatever that state's energy, the charges +1 and −1 cross 1.68 eV above the valence-band top and 0.75 eV below the conduction-band bottom, so the donor level is at least that deep. The charge of −1 may not be stable at all, since the state at a charge of 0 may lie lower.", "Counting from the valence-band top, the study from r²SCAN+rVV10's energies, in the same gap, has (+1/−1) at 1.46 eV.", "At a charge of +1, it has 2 La at 2.42 Å, where S had 1 Au at 2.49 Å, 2 La at 2.93 Å and 2 Ba at 3.28 Å (of which 2 Ba are now 4.02 to 4.05 Å away and 1 Au is now 2.96 Å away), and lies 0.7 Å off the site. At a charge of −1, it has 2 La at 2.47 Å and 1 Ba at 2.78 Å, where S had 1 Au at 2.49 Å, 2 La at 2.93 Å and 2 Ba at 3.28 Å (of which 2 Ba are now 4.62 Å away and 1 Au is now 3.14 Å away), and lies 1.3 Å off the site.", "Much of the conduction-band bottom lies on La, whose 4f levels r²SCAN+rVV10 misplaces, so the defect's levels are less sure than usual.", "These further numbers aren't settled. A state at a charge of 0 isn't counted, since a carrier is bound less than in r²SCAN with its self-interaction taken out. If it is counted, then by HSE06's own states, at +1, 0 and −1, the metastable (+1/0) lies 0.49 eV below the conduction-band bottom.", "HSE06 often makes so wide a gap too narrow, by a few tenths of an eV or, in the widest, by over 2 eV, so levels may lie further from one edge or both than is given, and one just inside the true gap may be missed."], "on_the_method": {"known_error": "Twenty donors' levels were 0.13 eV from measured ones on average, but the eight deeper than 0.1 eV were 0.3 off and the worst 1.2."}}, "run_times": {"this_property": ["Our DFT code, r²SCAN single point, 2 runs (12 atoms): 14 s (48 k-points) and 22 s (144 k-points) on 4 vCPUs (AMD EPYC).", "Our DFT code, r²SCAN single point with band energies (12 atoms, 48 k-points, bands at 52 k-points): 9 s on 16 vCPUs (AMD EPYC).", "Our DFT code, r²SCAN single point with band energies, 2 runs (12 atoms, 48 k-points, bands at 8 k-points): 10 to 19 s each on 4 vCPUs (AMD EPYC).", "Our DFT code, HSE06 single point with band energies (12 atoms, 48 k-points, bands at 2 k-points): 3.4 min on 16 vCPUs (AMD EPYC).", "Our DFT code, r²SCAN single point with band energies (12 atoms, 81 k-points, bands at 4 k-points): 12 s on 4 vCPUs (AMD EPYC).", "Our DFT code, r²SCAN DFPT Γ-point phonons, permittivity and Born charges with their ground state (12 atoms, 81 k-points, further k-points of its own for the field's response): 57 s on 16 vCPUs (AMD EPYC).", "pydefect, finite-size charge corrections, 16 runs: 2 to 4 s each on 4 vCPUs, summing to 46 s.", "Its runs, timed or not, include those on the perfect crystal, and the semilocal search for the defect's structures."]}}